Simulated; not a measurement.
{"formula": "ZrSn2Br8", "space_group": "C2/m", "property": "Bader charges", "method": {"name": "r²SCAN+rVV10, with Bader's analysis of the density", "program": "our DFT code", "known_error": "In our tests on over 100 crystals, our DFT code's and VASP's mean charges of an element differed by 0.01 e in the median, and by about 0.3 e at most, in perchlorates, where our DFT code's match a calculation with all the electrons."}, "notes": ["A Bader charge is not an oxidation state: in a salt it's usually smaller, and in an alloy it also counts how the atoms share the space.", "Our own script averages the atoms' charges, and gives any maximum of the density on a bond between two like atoms of a non-metal or metalloid to those atoms.", "The values leave out spin–orbit coupling.", "The remaining notes are on the crystal's structure and ground state.", "The gap of a halide in r²SCAN+rVV10 is typically 25 to 35% too narrow, by our tests."], "values": {"mean_charges_e": {"Zr": 2.25, "Sn": 1.23, "Br": -0.59}, "mean_basin_volumes_Å3": {"Zr": 12.9, "Sn": 24.0, "Br": 36.8}}, "structure": {"cell": {"a": 12.114, "b": 9.335, "c": 6.71, "beta": 109.65}, "sites": [["Zr", "2a", 0, 0, 0], ["Sn", "4i", 0.3295, 0, 0.5179], ["Br", "4i", 0.1195, 0, 0.75], ["Br", "4i", 0.4228, 0, 0.2066], ["Br", "8j", 0.1462, 0.1979, 0.2334]], "relaxed_in": "r²SCAN+rVV10", "starting_structure": "a calculated one from the Alexandria database"}, "ground_state": {"method": "r²SCAN+rVV10", "program": "our DFT code", "energy_above_hull_meV_per_atom": 45, "magnetic_order": "none"}, "run_times": {"this_property": ["Our DFT code, r²SCAN+rVV10 single point with Bader charges (11 atoms, 120 k-points): 14 s on 16 vCPUs (Intel Xeon)."]}}